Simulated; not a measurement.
{"formula": "La2Rh8As", "space_group": "Amm2", "property": "orbital make-up of the electronic states", "method": {"name": "r²SCAN, with Löwdin's projections of the states", "program": "our DFT code", "known_error": "In our tests on 61 crystals, our DFT code and VASP agreed within 0.05 eV on a centre and 1 point on a share nine times in ten, but another choice of orbitals often changes a share by 10 to 60% of itself, and typically moves a centre by 0.1 eV, or by 0.3 for an early metal's d and 0.7 for a metal's p."}, "notes": ["Our DFT code projects the states on free atoms' orbitals, made orthogonal by Löwdin's method, and our own script averages over energy, so counts and shares are approximate.", "A shell's centre is the mean energy of the middle 80% of its filled states, over all its element's atoms, and its marks are the means around their 10% and 90% points. Its count includes its share of the bonds, so a formally empty shell has one too.", "Energies are from the Fermi level, and states are counted down to −12 eV, or −17 for La 5d, As 4s and As 4p. A shell may have gaps between its marks, so its centre is a mean and needn't be a level. Weight in a distant band can pull a mark far out, and the centre too.", "Densities of states are of both spins, and are converged to about 5%, except beside narrow peaks and in dips. Those at the Fermi level are averaged over about 0.1 eV, so beside a steep edge they take in its tail.", "The rest of the states lies in shells that aren't named, such as most elements' outer s, or in no orbital, as between the atoms. Most metals' empty p shells aren't projected on, so their neighbours' counts and shares take in part of that weight.", "The d shell of La is wide enough to take in part of the neighbours' states, so its weight in the filled states and at the Fermi level can be too high.", "The f shell of La is empty in the free atom, so its count is mixed in from other states, and its weight in the filled states and at the Fermi level depends much on the projection."], "values": {"filled_shells": {"La 5d": {"electrons_per_atom": 2.0, "centre_eV": -2.5, "lower_mark_eV": -4.9, "upper_mark_eV": -0.5}, "La 4f": {"electrons_per_atom": 0.2, "centre_eV": -1.66, "lower_mark_eV": -3.9, "upper_mark_eV": -0.3}, "Rh 4d": {"electrons_per_atom": 8.2, "centre_eV": -2.41, "lower_mark_eV": -4.5, "upper_mark_eV": -0.6}, "As 4s": {"electrons_per_atom": 1.5, "centre_eV": -12.17, "lower_mark_eV": -12.4, "upper_mark_eV": -8.2}, "As 4p": {"electrons_per_atom": 3.4, "centre_eV": -4.53, "lower_mark_eV": -6.0, "upper_mark_eV": -1.5}}, "states_at_the_fermi_level_per_eV_per_atom": 1.0, "mean_states_per_eV_per_atom_in_ranges_from_the_fermi_level": {"−1.5 to 0 eV": 1.5, "−0.3 to 0 eV": 1.12, "0 to 0.3 eV": 0.82, "0 to 1.5 eV": 0.61}, "shares_at_the_fermi_level_percent": {"Rh 4d": 79, "La 5d": 7, "As 4p": 3, "La 4f": 1, "the rest": 9}, "states_at_the_fermi_level_per_eV_per_atom_of_its_element": {"La 5d": 0.41, "La 4f": 0.076, "Rh 4d": 1.08, "As 4s": 0.032, "As 4p": 0.34}}, "structure": {"cell": {"a": 4.227, "b": 17.446, "c": 5.299}, "sites": [["La", "4d", 0, 0.1205, 0], ["Rh", "2a", 0, 0, 0.4923], ["Rh", "2b", 0.5, 0, 0.1701], ["Rh", "4d", 0, 0.2051, 0.4969], ["Rh", "4e", 0.5, 0.1172, 0.4888], ["Rh", "4e", 0.5, 0.2469, 0.75], ["As", "2b", 0.5, 0, 0.7294]], "relaxed_in": "r²SCAN", "starting_structure": "a calculated one, made by putting other elements into a structure from the Materials Project or the Crystallography Open Database and relaxing it with the learned potential PET-OMat"}, "ground_state": {"method": "r²SCAN", "program": "our DFT code", "energy_above_hull_meV_per_atom": 31, "magnetic_order": "none"}, "notes_on_the_results": {"notes": ["Within 1.5 eV of the Fermi level the density of states, per eV and atom and averaged over about 0.1 eV, is highest (1.76) at −1.15 eV. Within 1.5 eV of the Fermi level it is lowest (0.43) at +1.30 eV."]}, "run_times": {"this_property": ["Our DFT code, r²SCAN single point with density of states (11 atoms, 441 k-points, 2,704-point k-mesh for the density of states): 96 s on 16 vCPUs (AMD EPYC)."]}}